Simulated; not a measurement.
{"formula": "Ni2FeSnO6", "space_group": "R3", "property": "magnetic ground state among collinear orders", "method": {"name": "r²SCAN+U (U = 2.4 eV on Ni and 2.5 eV on Fe)", "program": "dft", "known_error": "On oxides and halides with a U in our tests, it told rightly whether a magnet has a net moment or is an antiferromagnet in 158 of 184, missed measured ordered moments by 0.3 μB on average, and gave an order to 10 of 11 that really have none. Its competing phases and elements may have used any of our builds. Put on one zero, their energies agreed within 0.13 meV per atom in nine of ten, but about one magnetic run in fifty ended in another state."}, "notes": ["The moments are spins alone, and a site's is that within a sphere whose radius is about 0.4 of its atom's shortest bond.", "A label such as Ni1 counts that element's sites, in the structure's order.", "The values with spin–orbit coupling rest on a further run, with no atom moved and the spins started along c. All the others leave it out."], "caution": "Some of these results are doubtful; see the notes after them.", "values": {"magnetic_order": "ferrimagnetic", "kind_of_order_is_decided_in_this_method": true, "net_moment_μB_per_formula_unit": 2.0, "magnetisation_T": 0.23, "site_moments_μB": {"Ni1": -1.42, "Ni2": -1.46, "Fe": 3.97, "O1": 0.12, "O2": 0.08}, "spin_polarisation_at_fermi_level_percent": -100, "whole_band_gap_of_the_insulating_spin_eV": 3.44, "with_spin_orbit": {"sizes_of_spin_moments_μB": {"Ni": 1.44, "Fe": 3.97}, "net_spin_moment_μB_per_formula_unit": 2.0}, "without_it_on_the_same_k_points": {"sizes_of_spin_moments_μB": {"Ni": 1.44, "Fe": 3.97}, "net_spin_moment_μB_per_formula_unit": 2.0}, "list_of_orders": [{"order": "the ground state's order (spins opposed in all of the Fe–Ni1 pairs at 2.81 Å, all of the Fe–Ni2 pairs at 2.99 Å, all of the Fe–Ni1 pairs at 3.44 Å, none of the Ni1–Ni2 pairs at 3.73 Å and none at 3.74 Å)", "energy_meV_per_magnetic_atom": -22}, {"order": "parallel spins", "energy_meV_per_magnetic_atom": 0}, {"order": "spins opposed in none of the Fe–Ni1 pairs at 2.81 Å, 1/3 of the Fe–Ni2 pairs at 2.99 Å, 2/3 of the Fe–Ni1 pairs at 3.44 Å, 1/3 of the Ni1–Ni2 pairs at 3.73 Å and 1/3 at 3.74 Å", "energy_meV_per_magnetic_atom": 15.8}]}, "structure": {"cell": {"a": 5.102, "c": 13.771}, "sites": [["Ni", "3a", 0, 0, 0], ["Ni", "3a", 0, 0, 0.4993], ["Fe", "3a", 0, 0, 0.2044], ["Sn", "3a", 0, 0, 0.7025], ["O", "9b", 0.0062, 0.6979, 0.5968], ["O", "9b", 0.0112, 0.3042, 0.0975]], "relaxed_in": "r²SCAN+U (U = 2.4 eV on Ni and 2.5 eV on Fe)", "starting_structure": "a calculated one from the Alexandria database"}, "ground_state": {"method": "r²SCAN+U", "program": "dft", "energy_above_hull_meV_per_atom": 70}, "notes_on_the_results": {"notes": ["By their coarse meshes of k-points, the list's energies can be several meV off.", "The polarisation is averaged over about 0.1 eV, and is negative since it favours the minority spin.", "Spins are opposed in all of the Fe–Ni1 pairs at 2.81 Å and in all of the Fe–Ni2 pairs at 2.99 Å.", "This is the lowest state found from 17 collinear starts. The list's distances and energies, per Ni or Fe atom, are from rougher runs with fewer k-points, on the structure relaxed from parallel spins. With the two compared states relaxed and with the full k-points, this state lies 22 meV per Ni or Fe atom below parallel spins. The list leaves out further states, from +21 up.", "The electrons with a U may settle in several states, and this is the lowest that a search found in this cell.", "It is a half-metal, with its gap in the majority spin.", "The crystal comes out as a metal with its U, which suits insulators: a U favours moments, and an order of charges or orbitals that would open a gap can be missed."]}}